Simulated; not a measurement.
{"formula": "Zr0.5Hf1.5Si", "space_group": "I4/mcm", "property": "random alloy", "of": {"alloy": "(Zr1-xHfx)2Si", "x": 0.75}, "method": {"name": "r²SCAN on a special quasirandom cell of 60 atoms, at 0 K and without the entropy of mixing", "program": "The DFT code, and icet 4.0 for the arrangement", "known_error": "We have no test on such alloys, and in our tests on eight alloys of two metals, the mixing energy missed the measured or fitted one by 17 meV per atom on average, and by 48 in Cu–Au."}, "notes": ["Neither end member was found to have moments, and the cell was calculated without spin.", "The formation energy is relative to ω-Zr (lower in r²SCAN than its usual form), hcp Hf and diamond Si."], "values": {"mixing_energy_meV_per_atom": 2.6, "interaction_parameter_eV_per_shared_site": 0.021, "formation_energy_eV_per_atom": -0.796, "density_g_per_cm3": 10.08, "volume_Å3_per_atom": 18.75, "volume_above_vegards_law_percent": 0.0}, "structure": {"cell": {"a": 6.577, "c": 5.2}, "sites": [[{"Zr": 0.25, "Hf": 0.75}, "8h", 0.1569, 0.6569, 0], ["Si", "4a", 0, 0, 0.25]], "relaxed_in": "r²SCAN", "starting_structure": "one between the relaxed Zr2Si and Hf2Si, both begun in the structure of Zr2Si, which is a measured one from the Crystallography Open Database"}, "ground_state": {"method": "r²SCAN", "program": "dft", "energy_above_hull_meV_per_atom": 3}, "notes_on_the_results": {"notes": ["The mixing energy takes the end members on the cell's own k-points, and would be 2.2 meV per atom with them on their usual meshes. In our tests on small cells of metals, the k-points left errors of up to 4 meV per atom in the mixing energy.", "The structure is the supercell's average, in Zr2Si's symmetry, and the atoms lie up to 0.02 Å from its sites. A learned potential took the relaxation's first steps, and DFT finished it.", "Another structure of this formula, one from OQMD in space group Fmm2, lies 1 meV per atom above the crystal, which counts as a tie, and has nearly the same volume."]}, "run_times": {"this_property": ["r²SCAN single point, 6 runs (6 atoms): from 5 s (96 k-points, spin-polarised) to 32 s (1,000 k-points) on 4 vCPUs, summing to 1.8 min.", "r²SCAN relaxation (6 atoms, 7×7×7 k-mesh, 5 steps): 6 s on 4 vCPUs (AMD EPYC).", "r²SCAN relaxation (6 atoms, 768 k-points, 4 steps): 5 s on 16 vCPUs (AMD EPYC).", "r²SCAN single point with band energies (6 atoms, 360 k-points, bands at 216 k-points): 8 s on 4 vCPUs (Intel Xeon).", "The learned potential PET-MAD, first guess at the structure, which DFT may not use (6 atoms): 15 s on 4 vCPUs (AMD EPYC).", "r²SCAN single point, 6 runs (6 atoms): from 5 s (7×7×7 k-mesh, light settings) to 50 s (1,000 k-points) on 4 vCPUs (AMD EPYC), summing to 93 s.", "r²SCAN single point (60 atoms, 100 k-points): 6.2 min on 16 vCPUs (AMD EPYC).", "r²SCAN relaxation (6 atoms, 7×7×7 k-mesh, 5 steps): 12 s on 4 vCPUs (AMD EPYC).", "r²SCAN relaxation (60 atoms, 48 k-points, 4 steps): 4.7 min on 16 vCPUs (AMD EPYC).", "r²SCAN single point with band energies (6 atoms, 8×8×8 k-mesh, bands at 216 k-points): 18 s on 4 vCPUs (AMD EPYC).", "The learned potential PET-MAD, relaxations of the shaken end members, with the choice of their supercell, 2 runs: 32 s (60 atoms) and 41 s (96 atoms) on 4 vCPUs (AMD EPYC).", "HSE06 single point with band energies, 2 runs (6 atoms, bands at 6 k-points): 12 s (5×5×5 k-mesh) and 29 s (6×6×6 k-mesh) on 16 vCPUs (AMD EPYC).", "icet and the learned potential PET-MAD, search for a special quasirandom structure, and its relaxation to start DFT from (60 atoms): 33 s on 4 vCPUs (AMD EPYC).", "Together these used 3.5 vCPU-hours.", "Its runs, timed or not, include those on its pure end members."]}}